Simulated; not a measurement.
{"formula": "NbAu8Al2", "space_group": "C2/m", "property": "relaxed structure and formation energy", "method": {"name": "r²SCAN", "program": "our DFT code", "known_error": "On alloys and other crystals with few anions or none in our tests, it missed measured formation enthalpies by 0.05 eV per atom and volumes by 1.5% on average. Its competing phases and elements may have used any of our builds. Put on one zero, their energies agreed within 0.13 meV per atom in nine of ten, but about one magnetic run in fifty ended in another state."}, "notes": ["A learned potential took the relaxation's first steps, and DFT finished it. No distortion of lower symmetry was looked for, except any that an order of spins or orbitals brings, so the crystal may be unstable against one.", "The values with spin–orbit coupling rest on a further run, with no atom moved. All the others leave it out. In our tests on six compounds, our DFT code and VASP differed by 0.01 eV per atom on average in the coupling's effect on the formation energy.", "The hull is built from a list of measured and predicted phases of these elements, in the same method. Most of those were relaxed by a learned potential and then loosely by DFT, which in a few left the potential's cell as it was.", "In our tests the cohesive energies of 22 transition metals missed by 0.4 eV per atom on average, and a compound carries its elements' errors in proportion.", "The states at the Fermi level are averaged over about 0.1 eV.", "A label such as Au1 counts that element's sites, in the structure's order.", "The formation energy is relative to bcc Nb, fcc Au and fcc Al.", "Our list of phases has no other structure of this formula, so none was compared."], "values": {"formation_energy_eV_per_atom": -0.138, "energy_above_hull_meV_per_atom": 93, "cohesive_energy_eV_per_atom": 3.86, "band_gap_eV": 0.0, "states_at_fermi_level_per_eV_per_atom": 0.4, "unenhanced_sommerfeld_coefficient_mJ_per_K2_per_mol_of_atoms": 0.95, "density_g_per_cm3": 15.18, "volume_Å3_per_atom": 17.13, "magnetic_order": "none", "formation_energy_with_spin_orbit_eV_per_atom": -0.155, "band_gap_with_spin_orbit_eV": 0.0, "states_at_fermi_level_with_spin_orbit_per_eV_per_atom": 0.4, "dimensions_of_bonding": 3, "is_polar": false, "nearest_neighbours_Å": {"Au–Al": 2.67, "Nb–Au": 2.84}, "neighbours": {"Nb": "10 Au (4 at 2.84, 2 at 2.93 and 4 at 3.04 Å) and 2 Nb at 2.92 Å [cuboctahedron]", "Au1": "2 Al at 2.67 Å, 9 Au at 2.82 to 3.15 Å and 1 Nb at 2.93 Å [cuboctahedron]", "Au2": "3 Al (2 at 2.72 and 1 at 2.88 Å) and 9 Au at 2.82 to 3.00 Å [cuboctahedron]", "Au3": "3 Al (2 at 2.67 and 1 at 2.87 Å), 7 Au at 2.90 to 3.06 Å and 2 Nb at 3.04 Å [cuboctahedron]", "Au4": "2 Nb at 2.84 Å and 10 Au at 2.86 to 3.15 Å [cuboctahedron]", "Al": "8 Au at 2.67 to 2.88 Å and 4 Al (2 at 2.92 and 2 at 3.31 Å) [cuboctahedron]"}, "lowest_mixture_of_other_formulas": [{"formula": "Au8Al3", "space_group": "R-3c", "share_of_atoms": 0.5, "formation_energy_eV_per_atom": -0.274, "structure_is_from": "the Materials Project"}, {"formula": "NbAu2", "space_group": "P6/mmm", "share_of_atoms": 0.273, "formation_energy_eV_per_atom": -0.168, "structure_is_from": "the Materials Project"}, {"formula": "Au4Al", "space_group": "P2_13", "share_of_atoms": 0.227, "formation_energy_eV_per_atom": -0.212, "structure_is_from": "the Materials Project"}], "energy_above_that_mixture_meV_per_atom": 93}, "structure": {"cell": {"a": 18.345, "b": 2.916, "c": 7.302, "beta": 105.22}, "sites": [["Nb", "2a", 0, 0, 0], ["Au", "4i", 0.0977, 0, 0.7401], ["Au", "4i", 0.18, 0, 0.464], ["Au", "4i", 0.3493, 0, 0.9065], ["Au", "4i", 0.4589, 0, 0.6541], ["Al", "4i", 0.2765, 0, 0.2104]], "relaxed_in": "r²SCAN", "before_relaxation": {"source": "a calculated one from the Alexandria database", "space_group": "C2/m", "cell": {"a": 18.57, "b": 2.908, "c": 7.446, "beta": 104.95}, "sites": [["Nb", "2a", 0, 0, 0], ["Au", "4i", 0.0985, 0, 0.7408], ["Au", "4i", 0.18, 0, 0.4635], ["Au", "4i", 0.3496, 0, 0.906], ["Au", "4i", 0.459, 0, 0.6547], ["Al", "4i", 0.2758, 0, 0.2134]]}}, "notes_on_the_results": {"notes": ["No lower state came from starting with parallel or opposed spins."]}, "run_times": {"relaxation_and_ground_state": ["The learned potential PET-MAD, first guess at the structure, which DFT may not use (11 atoms): 14 s on 4 vCPUs (AMD EPYC).", "Our DFT code, r²SCAN single point, 2 runs (11 atoms): 15 s (60 k-points, spin-polarised) and 27 s (192 k-points, light settings) on 4 vCPUs.", "Our DFT code, r²SCAN single point, 8 runs: from 8 s (11 atoms, 192 k-points, spin-polarised, light settings) to 36 s (22 atoms, 96 k-points, spin-polarised, light settings) on 16 vCPUs, summing to 2.5 min.", "Our DFT code, r²SCAN relaxation (11 atoms, 225 k-points, 9 steps): 16 s on 16 vCPUs (AMD EPYC).", "Our DFT code, r²SCAN single point with band energies (11 atoms, 300 k-points, bands at 333 k-points): 15 s on 16 vCPUs (AMD EPYC).", "Our DFT code, r²SCAN single point with density of states (11 atoms, 120 k-points, 960-point k-mesh for the density of states): 10 s on 16 vCPUs (AMD EPYC).", "Our DFT code, r²SCAN+SOC single point with density of states (11 atoms, 120 k-points, 960-point k-mesh for the density of states): 45 s on 16 vCPUs (AMD EPYC).", "Together these used 67 vCPU-minutes."]}}